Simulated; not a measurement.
{"formula": "Bi2Ge2O7", "space_group": "C2/m", "property": "refractive index and optical absorption", "method": {"name": "r²SCAN with spin–orbit coupling, by independent particles, with the shift that would give HSE06's gap without the coupling, and without excitons, local fields or phonons", "program": "dft", "known_error": "In our tests it missed 15 measured gaps of compounds of Tl, Pb or Bi by 0.4 eV on average, mostly too low, and eight refractive indices were 4% too high."}, "notes": ["Each transition is smeared by 0.1 eV, which limits how well an onset is placed.", "The remaining notes are on the crystal's structure and ground state.", "With spin–orbit coupling a gap in r²SCAN is usually too narrow, so it needn't be nearer the real one than the gap without."], "caution": "The crystal's structure or ground state is in some doubt; see the notes after the results.", "values": {"refractive_index_at_long_wavelengths": 2.09, "electronic_permittivity": 4.39, "refractive_index_at_589_nm": 2.17, "refractive_index_at_589_nm_by_polarisation": {"perpendicular to the ab plane": 2.12, "along b": 2.16, "along a": 2.24}, "birefringence_at_long_wavelengths": 0.112, "birefringence_at_589_nm": 0.128, "abbe_number": 18, "onset_of_direct_absorption_at_1_per_μm_eV": 3.77, "onset_above_band_gap_eV": 0.98, "onset_of_direct_absorption_at_10_per_μm_eV": 4.21, "direct_absorption_at_589_nm_per_μm": 0, "efficiency_of_an_ideal_solar_cell_0.5_μm_thick_by_direct_absorption_percent": 1.3}, "structure": {"cell": {"a": 7.323, "b": 9.107, "c": 4.934, "beta": 99.46}, "sites": [["Bi", "4g", 0, 0.2993, 0], ["Ge", "4i", 0.2295, 0, 0.4333], ["O", "2c", 0, 0, 0.5], ["O", "4i", 0.3816, 0, 0.7512], ["O", "8j", 0.2614, 0.1588, 0.2493]], "relaxed_in": "r²SCAN", "starting_structure": "a calculated one, made by putting other elements into a structure from the Materials Project or the Crystallography Open Database and relaxing it with the learned potential PET-OMat"}, "ground_state": {"method": "r²SCAN", "program": "dft", "energy_above_hull_meV_per_atom": 48, "magnetic_order": "none"}, "notes_on_the_results": {"notes": ["Every transition is moved up by 0.73 eV, which without the coupling would make the least direct gap 3.16 eV, as in HSE06. The coupling narrows r²SCAN's least direct gap by 0.37 eV, to 2.06 eV, which the shift makes 2.79 eV. It narrows r²SCAN's band gap by 0.37 eV, and the same change turns the 3.16 eV in HSE06 into 2.79 eV.", "Direct absorption that is under 1 per μm, but can still matter in a thick piece, begins at the least direct gap of 2.79 eV.", "Some polarisation reaches 1 per μm at 3.54 eV, and at 3.88 eV all of them do, a spread of 0.34 eV.", "Up to 10 eV, the mean ε₂, smoothed, has peaks of 4.8 at 4.7 eV, 5.4 at 6.3 eV and 4.5 at 7.4 eV.", "Sunlight (AM1.5G) offers 3.2 mA/cm² above the band gap of 2.79 eV, of which a film 500 nm thick on a mirror, with no reflection at its front, absorbs 0.6. With only the radiative loss of a perfect absorber with that gap, a film's efficiency would be 1.3%.", "Without the coupling, by the same functional and shift, absorption would reach 1 per μm at 4.20 eV, which is 1.04 eV above its band gap of 3.16 eV; the spread between polarisations would be 0.38 eV; the index at 589 nm would be 2.11; the Abbe number would be 23.8; a film's efficiency would be 0.4%.", "The remaining notes are on the crystal's structure and ground state.", "Learned potentials relaxed some other structures of this formula and put them higher, and DFT didn't calculate them, so one may still be lower.", "Without spin–orbit coupling, a wide gap in r²SCAN of an oxide of Bi is typically within about 10% of the measured edge of absorption."]}, "run_times": {"this_property": ["r²SCAN single point (11 atoms, 60 k-points): 4 s on 4 vCPUs (AMD EPYC).", "HSE06 single point with band energies (11 atoms, 75 k-points, bands at 3 k-points): 34 s on 16 vCPUs (AMD EPYC).", "r²SCAN+SOC single point with band energies (11 atoms, 60 k-points, with a search for the band edges): 1.8 min on 16 vCPUs (AMD EPYC).", "r²SCAN+SOC single point with independent-particle optics (11 atoms, 135 k-points, 1,080-point k-mesh for the optics, 70 empty bands): 7.0 min on 16 vCPUs (AMD EPYC).", "r²SCAN single point with independent-particle optics (11 atoms, 135 k-points, 1,080-point k-mesh for the optics, 35 empty bands): 56 s on 16 vCPUs (Intel Xeon).", "r²SCAN single point with independent-particle optics (11 atoms, 120 k-points, 35 empty bands): 90 s on 4 vCPUs (AMD EPYC).", "Together these used 2.9 vCPU-hours."]}}